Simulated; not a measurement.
{"material": "amorphous Si₆₅H₁₉N₁₆ at 2.004 g/cm³", "family": "covalent amorphous films", "design": {"base": "Si", "second": "H", "second_percent": 19, "third": "N", "third_percent": 16, "fourth": null, "fourth_percent": 0, "packing": 84}, "nominal_atomic_percent": {"H": 19.0, "N": 16.0, "Si": 65.0}, "method": "One cell of this glass, which learned potentials quenched from the melt and DFT then relaxed. One cell's values scatter about the glass's. Springs hindered gas molecules from forming while it was hot, and where there is Si they also hinder any O from bonding to C or H. The density is an input. So fast a quench leaves far more dangling bonds than a real film has, and the composition may really crystallise or unmix. VASP then calculated the cells in r²SCAN+rVV10 at one k-point, without spin. A learned potential proposes how the ions follow a strain or a field, and directions in which it slides are pinned. That can leave one cell's modulus a fifth too high. The moduli are Voigt's averages, an upper bound. Neighbours are counted within 0.4 Å of the sum of their covalent radii but not across four-membered rings, and their means are over the atoms other than hydrogen. The mean bond length averages each kind of bond's median, and leaves out bonds to hydrogen. The formation energy is from the elements' crystals and molecules, with no correction. The electrons' responses are plain r²SCAN's. The spectrum is of independent electrons on a finer mesh, with the empty bands raised by HSE06's shift. The index is at 633 nm, from ε∞ in a finite field, with that spectrum's dispersion.", "check_against_measurements": {"summary": "Against measurements on deposited films, at their measured densities, this method's mean error, and its root-mean-square error in a change, were: Young's modulus 15% high and 31% (9 cases, and 4 with no value); index 31% high and 76% (10 cases, and 7 with no value); dielectric constant κ 4% low and 23% (13 cases, and 1 with no value). Over amorphous materials of all sorts, they were 1% high and 2% for 50 bond lengths, and 1% high and 13% for 53 coordination numbers. The index did no better than predicting no change. No formation energy or thermal conductivity was compared.", "properties": {"Young's modulus": {"bar": "missed, with an error in a change of 31%, against a bar of 22% and 143% for predicting no change", "least_change_taken_as_resolved": "37%"}, "dielectric constant κ": {"bar": "missed, with an error in a change of 23%, against a bar of 15% and 40% for predicting no change", "least_change_taken_as_resolved": "27%"}, "mean bond length": {"bar": "missed, with an error in a change of 2.7% among films, against a bar of 2% and 22% for predicting no change", "least_change_taken_as_resolved": "4%"}, "mean coordination number": {"bar": "missed, with an error in a change of 13% (15% among films), against a bar of 10% and 69% for predicting no change", "least_change_taken_as_resolved": "17%"}}, "failed": {"refractive index": "an error in a change of 76%, against a bar of 3.5% and 18% for predicting no change"}}, "atoms_in_the_cell": {"H": 22, "N": 18, "Si": 74}, "density_g_per_cm3": 2.004, "youngs_modulus_gpa": 86.432, "mean_coordination": 3.761, "mean_bond_length_angstrom": 2.185, "formation_energy_ev_per_atom": -0.091, "pressure_gpa": -2.442, "bulk_modulus_gpa": 47.308, "shear_modulus_gpa": 36.149, "hse06_gap_between_levels_at_gamma_ev": 0.621, "failures": ["It gave no response to a field. Its ε∞ was very uneven or far too large, as a level in the gap can make it, and is left out."], "structure_from_the_learned_potential": {"cubic_cell_side_angstrom": 12.492, "positions_angstrom": {"H": [[5.746, 8.274, 0.31], [6.586, 8.747, 6.885], [9.912, 0.398, 1.709], [8.09, 10.078, 1.067], [4.839, 10.166, 2.493], [11.002, 10.492, 1.878], [12.222, 10.399, 3.901], [4.192, 12.321, 5.351], [3.461, 11.59, 0.887], [6.857, 12.025, 1.675], [3.486, 1.52, 3.324], [9.707, 11.334, 7.025], [12.245, 0.821, 1.374], [11.565, 10.272, 6.143], [2.351, 10.388, 5.849], [10.893, 0.494, 6.718], [4.686, 7.575, 7.317], [2.58, 1.936, 9.128], [1.324, 0.509, 3.128], [8.873, 9.209, 7.74], [9.941, 10.989, 4.519], [11.771, 10.957, 7.649]], "N": [[8.482, 12.267, 12.131], [6.27, 9.443, 9.469], [6.825, 12.269, 9.917], [3.118, 12.038, 0.04], [3.554, 9.412, 11.643], [5.753, 5.466, 3.567], [7.181, 11.207, 7.502], [0.341, 1.742, 7.871], [2.265, 12.031, 8.13], [9.318, 11.023, 9.586], [2.855, 1.717, 6.53], [4.963, 0.451, 7.784], [4.241, 9.841, 1.741], [4.207, 11.377, 9.973], [1.369, 10.974, 10.626], [11.995, 11.428, 8.537], [6.028, 10.683, 12.072], [4.481, 10.287, 7.355]], "Si": [[4.929, 9.488, 0.203], [2.224, 1.529, 2.522], [0.895, 8.184, 1.511], [3.495, 4.791, 8.024], [7.819, 2.288, 8.136], [3.285, 9.38, 6.44], [11.406, 4.515, 5.532], [1.248, 5.167, 8.799], [10.957, 10.521, 9.902], [10.106, 4.269, 9.638], [8.629, 4.52, 1.059], [0.165, 7.219, 8.315], [11.456, 0.735, 8.067], [0.192, 6.983, 3.46], [6.621, 0.238, 8.238], [3.911, 3.079, 12.146], [4.685, 6.588, 11.007], [11.31, 8.073, 10.107], [6.723, 7.825, 10.085], [2.003, 1.24, 7.949], [1.981, 8.698, 8.352], [0.763, 7.483, 11.636], [8.767, 10.675, 7.936], [3.983, 6.541, 0.851], [11.225, 6.661, 6.579], [7.757, 2.499, 1.912], [1.471, 3.745, 2.491], [8.484, 12.344, 10.414], [3.23, 8.46, 2.213], [4.588, 4.314, 10.132], [11.068, 10.056, 4.759], [2.527, 1.159, 0.236], [5.881, 6.699, 4.776], [2.506, 3.41, 6.341], [9.801, 1.729, 9.506], [9.354, 5.747, 7.776], [11.472, 4.329, 11.585], [1.068, 5.188, 11.201], [11.987, 4.795, 3.112], [10.826, 2.081, 11.691], [3.016, 10.998, 11.192], [0.153, 0.822, 12.426], [11.579, 9.53, 0.886], [6.104, 9.832, 7.743], [9.019, 7.286, 10.999], [8.061, 2.717, 5.842], [0.333, 3.46, 7.267], [5.212, 6.201, 7.025], [9.171, 1.088, 0.613], [1.228, 10.884, 8.897], [9.077, 4.75, 5.676], [7.656, 1.241, 4.037], [2.735, 4.472, 4.29], [7.372, 11.255, 0.523], [6.855, 4.129, 9.551], [2.004, 6.568, 4.983], [4.415, 1.022, 6.209], [5.925, 5.703, 1.838], [5.604, 3.363, 1.348], [5.874, 2.432, 5.098], [4.913, 3.934, 3.603], [8.106, 6.639, 1.997], [2.495, 4.708, 0.546], [7.105, 6.191, 8.419], [8.423, 6.676, 4.341], [12.383, 11.109, 11.657], [2.888, 8.116, 10.624], [3.946, 11.644, 8.307], [3.813, 8.006, 4.533], [9.895, 7.603, 0.691], [10.779, 5.36, 1.098], [8.402, 4.892, 11.176], [5.848, 10.917, 10.388], [10.639, 7.762, 4.598]]}}, "structure_relaxed_by_dft": {"cubic_cell_side_angstrom": 12.492, "positions_angstrom": {"H": [[5.748, 8.266, 0.32], [6.589, 8.716, 6.882], [9.927, 0.418, 1.697], [8.158, 10.071, 1.0], [4.803, 10.203, 2.496], [10.948, 10.475, 1.904], [12.361, 10.366, 3.933], [4.105, 12.262, 5.347], [3.464, 11.575, 0.894], [6.896, 12.008, 1.677], [3.51, 1.529, 3.304], [9.715, 11.27, 6.984], [12.264, 0.83, 1.454], [11.704, 10.271, 6.185], [2.334, 10.394, 5.819], [10.864, 0.438, 6.741], [4.641, 7.569, 7.399], [2.555, 1.942, 9.149], [1.334, 0.538, 3.17], [8.869, 9.174, 7.786], [10.116, 11.063, 4.541], [11.772, 10.954, 7.639]], "N": [[8.467, 12.322, 12.104], [6.261, 9.446, 9.467], [6.814, 12.289, 9.89], [3.145, 12.038, 0.04], [3.562, 9.412, 11.636], [5.781, 5.438, 3.609], [7.18, 11.194, 7.499], [0.339, 1.743, 7.834], [2.256, 12.034, 8.139], [9.318, 11.063, 9.569], [2.859, 1.729, 6.534], [4.956, 0.425, 7.745], [4.234, 9.843, 1.735], [4.206, 11.375, 9.967], [1.358, 10.987, 10.639], [11.988, 11.421, 8.54], [6.047, 10.68, 12.064], [4.474, 10.267, 7.356]], "Si": [[4.939, 9.489, 0.204], [2.225, 1.545, 2.534], [0.873, 8.185, 1.517], [3.479, 4.793, 7.98], [7.718, 2.329, 8.057], [3.268, 9.383, 6.418], [11.382, 4.502, 5.515], [1.253, 5.197, 8.768], [10.95, 10.55, 9.908], [10.072, 4.262, 9.688], [8.666, 4.545, 1.063], [0.155, 7.25, 8.3], [11.453, 0.739, 8.068], [0.205, 6.958, 3.481], [6.61, 0.235, 8.202], [3.922, 3.058, 12.158], [4.666, 6.571, 11.008], [11.295, 8.081, 10.114], [6.704, 7.826, 10.086], [2.003, 1.248, 7.952], [1.99, 8.707, 8.339], [0.746, 7.466, 11.639], [8.767, 10.653, 7.923], [3.976, 6.542, 0.867], [11.199, 6.654, 6.597], [7.762, 2.525, 1.893], [1.465, 3.753, 2.466], [8.473, 12.391, 10.384], [3.209, 8.472, 2.219], [4.552, 4.29, 10.118], [11.189, 10.067, 4.795], [2.545, 1.158, 0.251], [5.835, 6.697, 4.801], [2.499, 3.421, 6.287], [9.843, 1.752, 9.524], [9.341, 5.712, 7.794], [11.54, 4.316, 11.586], [1.111, 5.185, 11.16], [11.991, 4.781, 3.107], [10.88, 2.069, 11.702], [3.02, 11.001, 11.193], [0.178, 0.815, 0.014], [11.548, 9.535, 0.904], [6.099, 9.813, 7.729], [8.998, 7.277, 11.009], [8.004, 2.768, 5.794], [0.332, 3.478, 7.249], [5.201, 6.213, 7.062], [9.184, 1.117, 0.603], [1.225, 10.877, 8.901], [9.041, 4.78, 5.656], [7.747, 1.27, 3.992], [2.711, 4.51, 4.265], [7.401, 11.252, 0.5], [6.823, 4.123, 9.561], [1.953, 6.556, 5.137], [4.381, 0.977, 6.178], [5.904, 5.729, 1.866], [5.598, 3.39, 1.362], [5.856, 2.292, 4.96], [4.879, 3.938, 3.628], [8.078, 6.641, 1.989], [2.506, 4.705, 0.54], [7.106, 6.18, 8.433], [8.412, 6.705, 4.33], [12.373, 11.123, 11.683], [2.877, 8.119, 10.617], [3.936, 11.633, 8.3], [3.777, 7.982, 4.532], [9.91, 7.575, 0.698], [10.826, 5.346, 1.081], [8.36, 4.886, 11.197], [5.849, 10.923, 10.386], [10.644, 7.789, 4.618]]}}, "run_times": ["melt and quenches on learned NEPs in LAMMPS, and an anneal on PET-MAD-S 1.6, 6 runs (114 to 115 atoms): 2,601 to 4,213 s each on 4 vCPUs (AMD EPYC, Intel Xeon).", "r²SCAN+rVV10 relaxation in VASP, 6 runs (114 to 115 atoms): 444 to 1,184 s each on 16 vCPUs (AMD EPYC).", "r²SCAN response to a field in VASP, 4 runs (114 to 115 atoms): 1,097 to 3,749 s each on 16 vCPUs (AMD EPYC, Intel Xeon).", "r²SCAN+rVV10 force constants in VASP, 4 runs (114 to 115 atoms): 570 to 908 s each on 16 vCPUs (AMD EPYC, Intel Xeon).", "r²SCAN+rVV10 elastic constants in VASP, 6 runs (114 to 115 atoms): 791 to 2,000 s each on 16 vCPUs (AMD EPYC, Intel Xeon).", "HSE06 levels in VASP, 4 runs (114 to 115 atoms): 86 to 175 s each on 16 vCPUs (AMD EPYC).", "r²SCAN optical spectrum in VASP, 4 runs (114 to 115 atoms): 422 to 1,079 s each on 16 vCPUs (AMD EPYC, Intel Xeon)."]}